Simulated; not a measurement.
{"formula": "V4CrMn", "space_group": "P4/mmm", "property": "magnetic ground state among collinear orders", "method": {"name": "r²SCAN", "program": "dft", "known_error": "On metals of V to Ni other than oxides and halides in our tests, it told rightly whether a magnet has a net moment or is an antiferromagnet in 82 of 96, made strong magnets' net moments 14% too large on average, and gave moments to 13 of 22 that have no magnetic order. Its competing phases and elements may have used any of our builds. Put on one zero, their energies agreed within 0.13 meV per atom in nine of ten, but about one magnetic run in fifty ended in another state."}, "notes": ["The moments are spins alone, and a site's is that within a sphere whose radius is about 0.4 of its atom's shortest bond.", "A label such as V1 counts that element's sites, in the structure's order.", "Moments that are too large can reverse the polarisation's sign, as they do in iron.", "r²SCAN puts the magnetic metals Cr, Fe and Co too low in energy beside many of their compounds, so one that has been made can seem unstable, most of all where that element is among its competing phases.", "In our tests r²SCAN made most magnetic metals' net moments too large, a few by over half. A weak moment can be several times too large, and even a large one may not be real."], "caution": "Some of these results are doubtful; see the notes after them.", "values": {"magnetic_order": "ferrimagnetic", "kind_of_order_is_decided_in_this_method": false, "net_moment_μB_per_formula_unit": 0.41, "magnetisation_T": 0.065, "site_moments_μB": {"V1": 0.51, "V2": -0.34, "Cr": 0.76, "Mn": -0.83}, "spin_polarisation_at_fermi_level_percent": -22, "list_of_orders": [{"order": "the ground state's order (spins opposed in all of the Mn–V1 pairs at 2.49 Å and all of the V1–V2 pairs at 2.59 Å)", "energy_meV_per_magnetic_atom": 0}, {"order": "spins opposed in all of the Mn–V1 pairs at 2.49 Å and none of the V1–V2 pairs at 2.59 Å (0.6 μB on Cr)", "energy_meV_per_magnetic_atom": 2.2}, {"order": "spins opposed in all of the Mn–V1 pairs at 2.49 Å and none of the V1–V2 pairs at 2.59 Å (0.2 to 0.5 μB on V and 0.6 μB on Cr)", "energy_meV_per_magnetic_atom": 2.2}]}, "structure": {"cell": {"a": 2.9, "c": 8.862}, "sites": [["V", "2g", 0, 0, 0.3406], ["V", "2h", 0.5, 0.5, 0.1614], ["Cr", "1a", 0, 0, 0], ["Mn", "1d", 0.5, 0.5, 0.5]], "relaxed_in": "r²SCAN", "starting_structure": "a calculated one from the Alexandria database"}, "ground_state": {"method": "r²SCAN", "program": "dft", "energy_above_hull_meV_per_atom": 22}, "notes_on_the_results": {"notes": ["By their coarse meshes of k-points, the list's energies can be several meV off.", "The polarisation is averaged over about 0.1 eV, and is negative since it favours the minority spin.", "The magnetic order is undecided, since the lowest states are too close to rank with confidence. One of them has no moments, and the values are for another. Spins are opposed in all of the Mn–V1 pairs at 2.49 Å and in none of the V1–V1 pairs at 2.82 Å. DFT often gives a metal weak moments that the real one lacks, so this one's may not be real.", "This is the lowest state found from 43 collinear starts. The list's distances and energies, per magnetic atom, are from rougher runs with fewer k-points, on the structure relaxed from parallel spins. Some spins of a parallel start turned over by themselves, so there is no relaxed parallel state to compare with. The list leaves out the state without moments, which lies at +5.6. The atoms that count as magnetic here are half of the V, all of the Cr and all of the Mn."]}}